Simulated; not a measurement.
{"formula": "Tl2CuAsO4", "space_group": "P2_1/c", "property": "Bader charges", "method": {"name": "r²SCAN, with Bader's analysis of the density", "program": "our DFT code", "known_error": "In our tests on over 100 crystals, our DFT code's and VASP's mean charges of an element differed by 0.01 e in the median, and by about 0.3 e at most, in perchlorates, where our DFT code's match a calculation with all the electrons."}, "notes": ["A Bader charge is not an oxidation state: in a salt it's usually smaller, and in an alloy it also counts how the atoms share the space.", "Our own script averages the atoms' charges, and gives any maximum of the density on a bond between two like atoms of a non-metal or metalloid to those atoms.", "The values leave out spin–orbit coupling.", "The remaining notes are on the crystal's structure and ground state.", "r²SCAN binds monovalent Cu in oxides too weakly against divalent Cu and the metal, by about 0.1 eV for each Cu atom in our test against measurement. So it makes Cu₂O unstable against CuO and Cu, though the real one is stable.", "r²SCAN puts Cu's and Ag's filled d levels too high, so such a compound's gap is typically 0.8 to 1.5 eV too narrow, and can close."], "structure": {"cell": {"a": 8.648, "b": 5.358, "c": 12.097, "beta": 98.56}, "sites": [["Tl", "4e", 0.0084, 0.2585, 0.3858], ["Tl", "4e", 0.3088, 0.2275, 0.1438], ["Cu", "4e", 0.4895, 0.1953, 0.9194], ["As", "4e", 0.2862, 0.7585, 0.3708], ["O", "4e", 0.101, 0.6606, 0.8191], ["O", "4e", 0.3006, 0.0589, 0.8504], ["O", "4e", 0.3188, 0.6822, 0.0112], ["O", "4e", 0.4188, 0.5876, 0.8071]], "relaxed_in": "r²SCAN", "starting_structure": "a calculated one from the Materials Project"}, "values": {"mean_charges_e": {"Tl": 0.74, "Cu": 0.67, "As": 2.75, "O": -1.22}, "mean_basin_volumes_Å3": {"Tl": 28.6, "Cu": 13.9, "As": 7.8, "O": 14.9}}, "ground_state": {"method": "r²SCAN", "program": "our DFT code", "energy_above_hull_meV_per_atom": 19, "magnetic_order": "none"}, "run_times": {"this_property": ["Our DFT code, r²SCAN single point with Bader charges (32 atoms, 72 k-points): 33 s on 16 vCPUs (AMD EPYC)."]}}